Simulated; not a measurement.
{"formula": "SrPtAl3", "space_group": "Pnma", "property": "Bader charges", "method": {"name": "r²SCAN, with Bader's analysis of the density", "program": "our DFT code", "known_error": "In our tests on over 100 crystals, our DFT code's and VASP's mean charges of an element differed by 0.01 e in the median, and by about 0.3 e at most, in perchlorates, where our DFT code's match a calculation with all the electrons."}, "notes": ["Sites are numbered by element in the order of the structure's list, and are given only where an element's atoms differ by 0.05 e or more.", "A Bader charge is not an oxidation state: in a salt it's usually smaller, and in an alloy it also counts how the atoms share the space.", "Our own script averages the atoms' charges, and gives any maximum of the density on a bond between two like atoms of a non-metal or metalloid to those atoms.", "Electrons between the atoms, as in an electride, count as an atom's unless the density has a maximum there.", "The values leave out spin–orbit coupling."], "caution": "The crystal's structure or ground state is in some doubt; see the notes after the results.", "structure": {"cell": {"a": 8.434, "b": 4.283, "c": 11.324}, "sites": [["Sr", "4c", 0.181, 0.25, 0.0097], ["Pt", "4c", 0.1082, 0.25, 0.3583], ["Al", "4c", 0.0544, 0.25, 0.5844], ["Al", "4c", 0.3529, 0.25, 0.7261], ["Al", "4c", 0.3812, 0.25, 0.275]], "relaxed_in": "r²SCAN", "starting_structure": "a calculated one from the Alexandria database"}, "values": {"mean_charges_e": {"Sr": 1.26, "Pt": -4.24, "Al": 0.99}, "charges_of_unlike_sites_e": {"Al1": 1.34, "Al2": 0.48, "Al3": 1.16}, "mean_basin_volumes_Å3": {"Sr": 19.4, "Pt": 38.9, "Al": 14.7}}, "ground_state": {"method": "r²SCAN", "program": "our DFT code", "energy_above_hull_meV_per_atom": 76, "magnetic_order": "none"}, "notes_on_the_results": {"notes": ["The remaining notes are on the crystal's structure and ground state.", "Another structure of this formula, one from OQMD in space group I4mm, lies 10 meV per atom below the crystal."]}, "run_times": {"this_property": ["Our DFT code, r²SCAN single point with Bader charges (20 atoms, 240 k-points): 37 s on 16 vCPUs (Intel Xeon)."]}}